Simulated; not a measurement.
{"formula": "Ta4PtSi", "space_group": "P4/mcc", "property": "optical response and colour of a metal", "method": {"name": "r²SCAN", "program": "dft", "known_error": "In our tests on 21 metals, its reflectance near 633 nm missed the measured one by 4 percentage points in the median, but by 19 to 28 in copper, TiN and AuAl₂, and in an earlier test by 38 in VN."}, "notes": ["The spectrum is that of independent particles, without local fields or spin–orbit coupling. The free electrons' damping isn't calculated, but taken as 0.1 eV. The transitions between bands are smeared by 0.1 eV, and their lifetimes, which would smooth peaks and dips, are left out.", "A reflectance is a flat surface's at normal incidence, and the colour is that of its mirror reflection in daylight. They and ε are means over polarisations. The film is free-standing and has that mean ε, and the sunlight is AM1.5G. The sphere is far smaller than the wavelength, and a value for a range is a mean over photon energy.", "The lowest plasmon is taken as the first energy at which ε₁ rises through zero with an ε₂ under 2, or under 5 if that zero is sharp. The strongest peak of energy loss can lie far higher. Over 8 eV ε₁ often grazes zero, so the plasmon can be many eV wide, and another zero could have counted. Its energy hasn't been tested against measurement."], "structure": {"cell": {"a": 6.297, "c": 5.089}, "sites": [["Ta", "8m", 0.1635, 0.3467, 0], ["Pt", "2a", 0, 0, 0.25], ["Si", "2c", 0.5, 0.5, 0.25]], "relaxed_in": "r²SCAN", "starting_structure": "a calculated one from the Alexandria database"}, "values": {"unscreened_plasma_energy_of_free_electrons_eV": 2.72, "least_unscreened_plasma_energy_over_polarisations_eV": 2.48, "polarisation_of_plasmon_and_onset": "along c", "lowest_plasmon_eV": 18.43, "interband_onset_eV": null, "reflectance_percent": {"450 nm": 55, "550 nm": 54, "633 nm": 54, "650 nm": 55}, "permittivity_at_633_nm": {"ε1": 7.8, "ε2": 27}, "interband_ε2": {"0.5 eV": 74, "0.75 eV": 42, "1 eV": 35, "1.25 eV": 30, "1.5 eV": 24, "2 eV": 27, "3 eV": 19, "5 eV": 11}, "colour_CIELAB": {"L*": 79, "a*": 1, "b*": 0, "C*": 1}, "sunlight_absorbed_by_an_opaque_piece_percent": 43, "daylight_through_a_10_nm_film_percent": 17, "width_of_hyperbolic_range_eV": 0.0, "absorption_of_a_small_sphere_in_water_um2_per_um3": {"400 to 700 nm": 10, "700 to 1350 nm": 4.3}, "mean_interband_ε2_from_800_to_2500_nm": 38}, "ground_state": {"method": "r²SCAN", "program": "dft", "energy_above_hull_meV_per_atom": 64, "magnetic_order": "none"}, "notes_on_the_results": {"notes": ["The free electrons' plasma energy is 2.72 eV (2.5 across c and 3.1 along c). The plasmon is given for light polarised along c, where the crystal conducts best. That polarisation's ε₁ first rises through zero at 1.13 eV, but with an ε₂ of 30 that is too damped to count as a plasmon. The lowest zero that is sharp, or has little loss, is the plasmon at 18.43 eV.", "For light polarised along c, the ε₂ of the transitions between bands is already over 1 at 0.3 eV, the lowest energy that is looked at, so no onset is given. A clear window, in which it stays under 1 just above the plasmon, is looked for only where the plasmon lies under 5 eV.", "At 633 nm, depending on the polarisation, it reflects 57% across c and 49% along c, a contrast of 8 points.", "The absorption of a small sphere of it in water has no strong, clear peak between 0.5 and 5 eV, but rises to 45 μm² per μm³ by 5 eV. The sphere's plasmon needs ε₁ near −3.5 and a small ε₂.", "From 6.06 eV to 6.87 eV, ε₁ is negative for one polarisation and positive for another, and that is the widest of several such stretches. But to count as hyperbolic it has to be larger in size than ε₂ in both, and no such range is 0.05 eV wide. Within that stretch it comes nearest at 6.60 eV, where ε is 0.88 + 8.4i across c and −1.6 + 7.8i along c."]}, "run_times": {"this_property": ["r²SCAN single point with independent-particle optics (12 atoms, 300 k-points, 150-point k-mesh for the optics, 187 bands, k·p interpolation between the k-points): 93 s on 4 vCPUs (AMD EPYC)."]}}